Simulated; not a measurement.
{"material": "amorphous Si₆₇N₁₇H₁₆ at 2.361 g/cm³", "family": "covalent amorphous films", "design": {"base": "Si", "second": "N", "second_percent": 17, "third": "H", "third_percent": 16, "fourth": null, "fourth_percent": 0, "packing": 98}, "nominal_atomic_percent": {"H": 16.0, "N": 17.0, "Si": 67.0}, "method": "One cell of this glass, which learned potentials quenched from the melt and DFT then relaxed. One cell's values scatter about the glass's. Springs hindered gas molecules from forming while it was hot, and where there is Si they also hinder any O from bonding to C or H. The density is an input. So fast a quench leaves far more dangling bonds than a real film has, and the composition may really crystallise or unmix. VASP then calculated the cells in r²SCAN+rVV10 at one k-point, without spin. A cell counts as relaxed if no force is over 0.15 eV/Å. A learned potential proposes how the ions follow a strain or a field, and directions in which it slides are pinned. That can leave one cell's modulus a fifth too high. The moduli are Voigt's averages, an upper bound. Neighbours are counted within 0.4 Å of the sum of their covalent radii but not across four-membered rings, and their means are over the atoms other than hydrogen. The mean bond length averages each kind of bond's median, and leaves out bonds to hydrogen. The formation energy is from the elements' crystals and molecules, whose runs had their own cutoff and k-meshes, with no correction. The electrons' responses are plain r²SCAN's. The spectrum is of independent electrons on a finer mesh, with the empty bands raised by HSE06's shift. The index is at 633 nm, from ε∞ in a finite field, with that spectrum's dispersion. A defect's absorption can pull a cell's index below √ε∞.", "check_against_measurements": {"summary": "Against measurements on deposited films, at their measured densities, this method's mean error, and its root-mean-square error in a change, were: Young's modulus 15% high and 31% (9 cases, and 4 with no value); index 31% high and 76% (10 cases, and 7 with no value); dielectric constant κ 4% low and 23% (13 cases, and 1 with no value). Over amorphous materials of all sorts, they were 1% high and 2% for 50 bond lengths, and 1% high and 13% for 53 coordination numbers. The index did no better than predicting no change. No formation energy or thermal conductivity was compared.", "properties": {"Young's modulus": {"bar": "missed, with an error in a change of 31%, against a bar of 22% and 143% for predicting no change", "least_change_taken_as_resolved": "37%"}, "dielectric constant κ": {"bar": "missed, with an error in a change of 23%, against a bar of 15% and 40% for predicting no change", "least_change_taken_as_resolved": "27%"}, "mean bond length": {"bar": "missed, with an error in a change of 2.7% among films, against a bar of 2% and 22% for predicting no change", "least_change_taken_as_resolved": "4%"}, "mean coordination number": {"bar": "missed, with an error in a change of 13% (15% among films), against a bar of 10% and 69% for predicting no change", "least_change_taken_as_resolved": "17%"}}, "failed": {"refractive index": "an error in a change of 76%, against a bar of 3.5% and 18% for predicting no change"}}, "atoms_in_the_cell": {"H": 19, "N": 19, "Si": 77}, "density_g_per_cm3": 2.361, "youngs_modulus_gpa": 103.021, "mean_coordination": 3.823, "mean_bond_length_angstrom": 2.149, "formation_energy_ev_per_atom": -0.117, "pressure_gpa": 2.464, "bulk_modulus_gpa": 78.871, "shear_modulus_gpa": 40.17, "failures": [], "structure_from_the_learned_potential": {"cubic_cell_side_angstrom": 11.985, "positions_angstrom": {"H": [[2.889, 0.466, 6.211], [9.515, 8.486, 0.015], [6.554, 11.294, 10.653], [7.905, 7.822, 2.701], [0.056, 9.78, 3.183], [11.036, 8.743, 9.033], [10.675, 7.483, 4.891], [8.042, 0.361, 5.118], [7.657, 10.494, 6.526], [2.281, 9.344, 8.797], [8.798, 8.416, 9.757], [8.807, 10.456, 11.419], [10.667, 1.6, 3.454], [2.507, 9.551, 3.015], [1.813, 11.122, 4.533], [4.715, 11.306, 7.275], [10.424, 11.963, 7.337], [2.449, 1.064, 3.703], [8.293, 0.47, 7.327]], "N": [[8.795, 4.654, 8.762], [8.776, 5.391, 5.449], [7.744, 10.26, 1.75], [11.228, 11.543, 4.907], [10.102, 6.788, 7.551], [10.39, 11.435, 2.015], [5.731, 8.753, 6.747], [3.453, 7.28, 7.173], [10.571, 9.422, 6.537], [2.991, 9.797, 6.387], [8.333, 8.099, 5.793], [7.178, 6.409, 7.491], [9.507, 9.607, 3.855], [4.497, 11.226, 4.535], [6.732, 9.62, 4.234], [0.693, 10.888, 7.505], [0.786, 8.018, 7.26], [4.255, 8.301, 4.492], [4.897, 9.776, 2.15]], "Si": [[0.731, 2.825, 11.073], [6.211, 7.72, 8.056], [6.515, 3.164, 6.862], [4.102, 7.064, 8.813], [7.985, 9.237, 3.102], [7.59, 0.839, 3.785], [4.122, 8.52, 6.192], [9.736, 5.112, 0.673], [3.183, 9.825, 1.72], [7.355, 4.477, 5.054], [2.377, 5.342, 9.05], [3.797, 6.731, 3.867], [5.403, 4.971, 3.95], [5.959, 8.666, 11.347], [11.814, 3.6, 7.886], [5.647, 0.319, 0.158], [10.424, 2.683, 6.241], [1.008, 3.576, 2.532], [4.385, 3.186, 0.835], [11.212, 10.999, 6.559], [2.995, 11.218, 5.401], [2.44, 8.097, 0.398], [10.983, 2.356, 9.688], [10.847, 10.608, 3.459], [11.133, 0.151, 10.463], [11.881, 5.315, 3.607], [8.917, 11.71, 10.617], [9.832, 8.645, 5.211], [6.156, 10.204, 1.024], [8.0, 1.233, 0.204], [0.918, 11.67, 9.064], [1.878, 5.668, 4.974], [10.59, 6.683, 2.192], [0.571, 9.51, 0.119], [7.259, 3.196, 11.089], [7.1, 9.295, 5.872], [4.862, 2.897, 5.05], [7.156, 11.155, 9.247], [5.324, 5.24, 10.004], [2.151, 1.599, 9.622], [7.425, 5.168, 0.375], [9.574, 2.838, 1.237], [11.811, 2.185, 1.117], [8.257, 3.032, 3.277], [5.077, 9.711, 3.83], [5.191, 0.1, 8.428], [10.367, 5.415, 8.638], [8.635, 11.76, 1.945], [5.153, 0.77, 3.862], [2.283, 11.79, 0.843], [8.624, 6.646, 6.604], [9.958, 4.35, 4.686], [5.023, 2.996, 10.554], [7.4, 8.886, 9.58], [1.813, 6.639, 7.115], [1.702, 9.482, 7.454], [11.1, 8.209, 7.661], [2.69, 3.506, 5.678], [4.72, 2.364, 8.296], [10.885, 7.909, 0.177], [3.657, 6.54, 1.56], [2.546, 4.597, 1.085], [5.546, 6.502, 0.009], [2.361, 3.273, 7.98], [11.076, 5.946, 10.901], [3.756, 8.699, 10.555], [8.812, 3.018, 9.395], [2.227, 10.535, 10.654], [7.123, 4.977, 8.418], [4.132, 1.1, 1.72], [11.739, 11.818, 0.881], [8.445, 1.941, 7.335], [11.412, 1.279, 4.701], [3.971, 0.28, 10.411], [1.549, 2.125, 4.239], [6.333, 4.003, 2.047], [1.282, 5.064, 11.11]]}}, "structure_relaxed_by_dft": {"cubic_cell_side_angstrom": 11.985, "positions_angstrom": {"H": [[2.874, 0.454, 6.251], [9.498, 8.465, 0.048], [6.513, 11.274, 10.65], [7.829, 7.823, 2.693], [0.026, 9.772, 3.168], [11.079, 8.761, 9.064], [10.69, 7.49, 4.926], [8.127, 0.355, 5.149], [7.636, 10.541, 6.545], [2.2, 9.247, 8.841], [8.855, 8.451, 9.796], [8.822, 10.443, 11.413], [10.634, 1.625, 3.477], [2.474, 9.637, 3.032], [1.786, 11.09, 4.588], [4.726, 11.332, 7.236], [10.452, 0.019, 7.34], [2.431, 0.971, 3.579], [8.393, 0.517, 7.337]], "N": [[8.664, 4.694, 8.853], [8.813, 5.409, 5.464], [7.72, 10.273, 1.767], [11.215, 11.552, 4.904], [10.034, 6.832, 7.612], [10.346, 11.43, 2.006], [5.726, 8.774, 6.754], [3.442, 7.233, 7.225], [10.564, 9.434, 6.557], [2.988, 9.768, 6.436], [8.322, 8.133, 5.801], [7.133, 6.422, 7.425], [9.475, 9.632, 3.879], [4.471, 11.222, 4.558], [6.712, 9.63, 4.245], [0.692, 10.854, 7.515], [0.76, 7.968, 7.228], [4.23, 8.295, 4.516], [4.888, 9.787, 2.16]], "Si": [[0.752, 2.844, 11.093], [6.232, 7.753, 8.064], [6.591, 3.148, 6.782], [4.158, 7.081, 8.835], [7.96, 9.234, 3.113], [7.618, 0.838, 3.835], [4.117, 8.488, 6.231], [9.81, 5.13, 0.706], [3.173, 9.847, 1.735], [7.381, 4.531, 5.012], [1.711, 4.898, 8.672], [3.789, 6.733, 3.848], [5.393, 4.991, 3.93], [5.984, 8.658, 11.332], [11.683, 3.746, 7.995], [5.643, 0.288, 0.113], [10.525, 2.733, 6.235], [1.026, 3.594, 2.475], [4.39, 3.201, 0.885], [11.209, 11.008, 6.564], [2.976, 11.193, 5.447], [2.47, 8.117, 0.393], [10.946, 2.421, 9.778], [10.823, 10.612, 3.455], [11.107, 0.167, 10.397], [11.881, 5.33, 3.533], [8.91, 11.711, 10.622], [9.831, 8.655, 5.223], [6.147, 10.188, 1.02], [8.067, 1.235, 0.22], [0.911, 11.644, 9.072], [1.88, 5.632, 4.905], [10.467, 6.755, 2.31], [0.553, 9.496, 0.101], [7.225, 3.168, 11.166], [7.092, 9.332, 5.881], [4.865, 2.914, 5.026], [7.17, 11.154, 9.263], [5.213, 5.299, 9.925], [2.104, 1.595, 9.587], [7.502, 5.156, 0.415], [9.627, 2.855, 1.299], [11.864, 2.111, 1.128], [8.295, 3.031, 3.318], [5.058, 9.71, 3.846], [5.224, 0.068, 8.415], [10.222, 5.469, 8.712], [8.6, 11.768, 1.979], [5.186, 0.754, 3.897], [2.42, 11.828, 0.754], [8.608, 6.67, 6.594], [10.007, 4.379, 4.68], [4.991, 3.082, 10.593], [7.455, 8.891, 9.579], [1.813, 6.598, 7.032], [1.68, 9.429, 7.474], [11.086, 8.216, 7.685], [2.653, 3.438, 5.601], [5.03, 2.362, 8.36], [10.867, 7.898, 0.255], [3.706, 6.562, 1.54], [2.568, 4.636, 1.029], [5.632, 6.477, 11.969], [2.847, 3.04, 7.906], [11.074, 5.974, 10.918], [3.77, 8.692, 10.535], [8.767, 3.034, 9.455], [2.267, 10.518, 10.633], [7.029, 4.997, 8.351], [4.216, 1.106, 1.729], [11.698, 11.757, 0.827], [8.534, 1.993, 7.348], [11.442, 1.281, 4.677], [3.968, 0.33, 10.382], [1.58, 2.071, 4.111], [6.356, 4.012, 2.065], [1.299, 5.083, 11.007]]}}, "run_times": ["melt and quenches on learned NEPs in LAMMPS, and an anneal on PET-MAD-S 1.6, 6 runs (115 atoms): 2,696 to 3,820 s each on 4 vCPUs (Intel Xeon).", "r²SCAN+rVV10 relaxation in VASP, 6 runs (115 atoms): 423 to 1,524 s each on 16 vCPUs (AMD EPYC, Intel Xeon).", "r²SCAN response to a field in VASP, 4 runs (115 atoms): 1,030 to 2,487 s each on 16 vCPUs (AMD EPYC, Intel Xeon).", "r²SCAN+rVV10 force constants in VASP, 4 runs (115 atoms): 523 to 986 s each on 16 vCPUs (AMD EPYC, Intel Xeon).", "r²SCAN+rVV10 elastic constants in VASP, 6 runs (115 atoms): 994 to 1,706 s each on 16 vCPUs (AMD EPYC, Intel Xeon).", "HSE06 levels in VASP, 4 runs (115 atoms): 110 to 127 s each on 16 vCPUs (AMD EPYC, Intel Xeon).", "r²SCAN optical spectrum in VASP, 4 runs (115 atoms): 499 to 1,121 s each on 16 vCPUs (AMD EPYC, Intel Xeon)."]}